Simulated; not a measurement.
{"formula": "Zr6CoSn2", "space_group": "P-62m", "property": "optical response and colour of a metal", "method": {"name": "r²SCAN", "program": "dft", "known_error": "In our tests on 21 metals, its reflectance near 633 nm missed the measured one by 4 percentage points in the median, but by 19 to 28 in copper, TiN and AuAl₂, and in an earlier test by 38 in VN."}, "notes": ["The spectrum is that of independent particles, without local fields or spin–orbit coupling. The free electrons' damping isn't calculated, but taken as 0.1 eV. The transitions between bands are smeared by 0.1 eV, and their lifetimes, which would smooth peaks and dips, are left out.", "A reflectance is a flat surface's at normal incidence, and the colour is that of its mirror reflection in daylight. They and ε are means over polarisations. The film is free-standing and has that mean ε, and the sunlight is AM1.5G. The sphere is far smaller than the wavelength, and a value for a range is a mean over photon energy. The dip is the lowest clear local minimum from 390 to 750 nm, and its place is only rough.", "The lowest plasmon is taken as the first energy at which ε₁ rises through zero with an ε₂ under 2, or under 5 if that zero is sharp. The strongest peak of energy loss can lie far higher. Over 8 eV ε₁ often grazes zero, so the plasmon can be many eV wide, and another zero could have counted. Its energy hasn't been tested against measurement."], "structure": {"cell": {"a": 7.998, "c": 3.479}, "sites": [["Zr", "3f", 0.3962, 0, 0], ["Zr", "3g", 0.7602, 0, 0.5], ["Co", "1a", 0, 0, 0], ["Sn", "2d", "1/3", "2/3", 0.5]], "relaxed_in": "r²SCAN", "starting_structure": "a calculated one from the Materials Project"}, "values": {"unscreened_plasma_energy_of_free_electrons_eV": 3.78, "least_unscreened_plasma_energy_over_polarisations_eV": 2.08, "polarisation_of_plasmon_and_onset": "along c", "lowest_plasmon_eV": 16.39, "interband_onset_eV": null, "reflectance_percent": {"450 nm": 45, "550 nm": 48, "633 nm": 52, "650 nm": 53}, "permittivity_at_633_nm": {"ε1": 0.32, "ε2": 18}, "dip_in_reflectance": {"wavelength_nm": 390, "reflectance_percent": 44}, "interband_ε2": {"0.5 eV": 44, "0.75 eV": 26, "1 eV": 25, "1.25 eV": 27, "1.5 eV": 27, "2 eV": 18, "3 eV": 14, "5 eV": 10}, "colour_CIELAB": {"L*": 75, "a*": 2, "b*": 4, "C*": 4}, "sunlight_absorbed_by_an_opaque_piece_percent": 45, "daylight_through_a_10_nm_film_percent": 28, "width_of_hyperbolic_range_eV": 0.0, "absorption_of_a_small_sphere_in_water_um2_per_um3": {"400 to 700 nm": 15, "700 to 1350 nm": 5.0}, "mean_interband_ε2_from_800_to_2500_nm": 28}, "ground_state": {"method": "r²SCAN", "program": "dft", "energy_above_hull_meV_per_atom": 0, "magnetic_order": "none"}, "notes_on_the_results": {"notes": ["The free electrons' plasma energy is 3.78 eV (2.1 across c and 5.8 along c). The plasmon is given for light polarised along c, where the crystal conducts best. That polarisation's ε₁ first rises through zero at 2.83 eV, but with an ε₂ of 11 that is too damped to count as a plasmon. The lowest zero that is sharp, or has little loss, is the plasmon at 16.39 eV.", "For light polarised along c, the ε₂ of the transitions between bands is already over 1 at 0.3 eV, the lowest energy that is looked at, so no onset is given. A clear window, in which it stays under 1 just above the plasmon, is looked for only where the plasmon lies under 5 eV.", "At 633 nm, by axis, ε is 2.5 + 19i across c and −4.1 + 17i along c. Depending on the polarisation, it reflects 50% across c and 56% along c, a contrast of 6 points.", "The absorption of a small sphere of it in water has no strong, clear peak between 0.5 and 5 eV, but rises to 53 μm² per μm³ by 5 eV. The sphere's plasmon needs ε₁ near −3.5 and a small ε₂.", "From 0.75 eV to 2.82 eV, ε₁ is negative for one polarisation and positive for another, and that is the widest of several such stretches. But to count as hyperbolic it has to be larger in size than ε₂ in both, and no such range is 0.05 eV wide. Within that stretch it comes nearest at 1.03 eV, where ε is 14 + 26i across c and −15 + 27i along c."]}, "run_times": {"this_property": ["r²SCAN single point with independent-particle optics (9 atoms, 468 k-points, 90 empty bands): 19 min on 4 vCPUs (AMD EPYC)."]}}